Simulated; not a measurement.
{"material": "amorphous SiO₂/largely crystalline HfO₂ with an oxide layer of 50% Nb and 50% Sc, at 10.9×10¹⁴ cations/cm²", "family": "thinner and thicker dipole layers between amorphous silica and largely crystalline hafnia", "design": {"dopant": "Nb", "codopant": "Sc", "share": 50, "cations": 12}, "added_cations_1e14_per_cm2": {"Nb": 5.44, "Sc": 5.44}, "method": "Learned potentials made this structure. NEP89 quenched the two films, and PET-MAD relaxed them, and then, with every mass set to 25 u, melted the middle of the stack at 5000 K, held it at 3200 K for 4.5 ps, cooled it to 1400 K in 9 ps and then to 100 K, and relaxed it. r²SCAN at 500 eV (PAW, Γ point, dipole correction) then relaxed it for up to 12 steps, towards 0.12 eV/Å. Atoms tagged 0 stayed where the potentials put them, and those tagged 2 moved as one body. The undoped stacks' and crystalline oxides' values were calculated beforehand in the DFT code, with the same PAW files. A threshold shift is the vacuum step of a blank, which is the same stack with a layer of HfO₂, less this stack's. The blank's layer has as many cations as this one. What HSE06 adds to the blank is taken from a blank with eight. No cell was tested for whether bonds still join the silica to the hafnia.", "check_against_measurements": "At this dose the method failed its check. With La, Al and Y, mean shifts from the blank were 0.37 V off, where predicting no shift gives 0.29, though the three came out in the measured order. From the stack with no layer, which wasn't the check's zero, they were 0.20 V off. The measured values were interpolated or scaled from other doses, and the other elements and quantities are unchecked at this one. No measured shift was compared for Nb. Measured with Sc alone, in other stacks: −0.05 V for a whole film of its oxide, with fixed charge taken out (Adachi et al., ECS Transactions 11(4), 157, 2007).", "limits": "There is no silicon channel, gate metal or fixed charge, and the layer was put at the interface by hand. The potentials have no explicit long-range electrostatics. PET-MAD's energies favour large dipoles more than r²SCAN's do, so it probably exaggerates differences between layers. The slab's free faces can set its gap. The melt's height is fixed by an assumed volume for each oxide, which the added thickness mostly repeats.", "note": "This is one small glass. Its step scatters from glass to glass by 0.6 to 1.2 V, depending on the layer, so only the mean of many is a prediction. A state's shares are as the DFT code divides it among the atoms, and another division would give other shares.", "zero_of_the_shifts": "The blank only adds HfO₂ to HfO₂, which should shift nothing, yet its vacuum step lies 0.41 ± 0.05 V from that of the stack with no layer, for an unknown cause. So the zero of these shifts is unsure by about that much, and those from the blank were mostly more negative than the measured ones. This layer's mean shift is negative from the blank and positive from the stack with no layer, so the calculation doesn't show which way it moves a threshold.", "threshold_shift_of_all_cells_V": {"mean": -0.199, "standard_error": 0.065, "cells": 128, "mean_from_the_stack_with_no_layer": 0.211}, "r2SCAN": {"vacuum_step_hafnia_less_silica_eV": -2.159, "slab_gap_eV": 3.195, "highest_filled_state_shares": {"Si": 0.03, "O": 0.95, "Hf": 0.0, "Sc": 0.02, "Nb": 0.0}, "lowest_empty_state_shares": {"Si": 0.0, "O": 0.33, "Hf": 0.05, "Sc": 0.03, "Nb": 0.59}, "threshold_shift_V": 0.014, "largest_force_left_eV_per_angstrom": 0.09, "dopants": {"Nb": {"effective_coordination_number": 5.1, "oxygen_bond_angstrom": 1.958, "share_of_its_oxygens_on_Si": 0.18, "share_of_its_oxygens_on_Hf": 0.57}, "Sc": {"effective_coordination_number": 4.73, "oxygen_bond_angstrom": 2.075, "share_of_its_oxygens_on_Si": 0.43, "share_of_its_oxygens_on_Hf": 0.35}}, "Si_O_Si_bridges": 41, "oxygens_on_one_Si": 14, "O_O_bonds": 0}, "structure_from_the_learned_potentials": {"cell_angstrom": [10.5, 10.5, 31.0], "elements": "Si O O Si O O Si O O O O O O O O O O O Si Si O Si O O O O Si Si O O Si O O Si Si O Si O Si Si O O O O Si Si O O O O O O O Si Si O O O Si Si Si O O Si O O O Si O O O Si O Hf Hf O Hf O O O Hf O O Hf O O O O O O Hf Hf Hf O O O O Hf O Hf Hf O O Hf Hf O O Hf O Hf Hf O Hf O Hf O Hf O O O O O Hf O O Hf O O O Hf O O O O O O O O O O O Hf O Hf O O O O O Sc Nb Nb O Nb O Sc Sc Nb O Sc O O Nb O O O Nb Sc O O O O O Sc O O O O O O", "tags": "110110010111001001101111011001000100010100000111100100100011011010001010111222122112212221121211222211121221122221121111221122121121211221221112111111111111111111111111111111111111", "positions_angstrom": [[5.025, 9.423, 11.251], [3.482, 6.637, 10.054], [6.627, 9.704, 5.631], [9.712, 2.124, 12.385], [6.963, 8.662, 15.989], [6.718, 4.893, 7.824], [4.509, 2.993, 8.538], [5.871, 2.94, 9.414], [7.6, 8.615, 7.922], [9.829, 0.5, 12.231], [5.633, 5.792, 11.415], [6.429, 9.443, 10.437], [5.556, 5.339, 5.487], [1.045, 4.351, 6.148], [3.951, 9.882, 10.136], [8.348, 3.036, 8.488], [1.243, 9.675, 5.762], [7.665, 4.651, 10.361], [2.08, 5.095, 13.484], [0.204, 8.68, 6.538], [3.203, 5.846, 12.571], [4.731, 0.076, 14.166], [1.851, 0.639, 12.829], [5.426, 2.825, 12.936], [4.457, 6.346, 7.607], [8.119, 2.469, 12.526], [4.201, 6.529, 11.508], [7.862, 9.688, 6.707], [9.864, 2.401, 6.451], [2.304, 2.292, 10.717], [4.021, 10.445, 8.647], [7.293, 3.114, 6.039], [2.915, 6.08, 5.514], [0.896, 2.276, 9.908], [3.371, 5.82, 8.67], [4.822, 3.277, 6.958], [7.117, 3.914, 9.068], [8.984, 9.498, 9.919], [1.555, 5.878, 6.404], [7.25, 5.969, 11.196], [3.652, 4.265, 9.087], [3.831, 10.454, 5.527], [1.917, 5.953, 7.985], [3.85, 1.557, 8.737], [6.113, 4.17, 6.486], [0.701, 10.13, 12.275], [7.588, 7.197, 10.178], [5.758, 9.473, 19.596], [4.831, 0.007, 12.479], [1.891, 1.73, 6.38], [5.171, 9.845, 7.666], [0.366, 0.836, 9.314], [8.015, 0.734, 7.196], [0.844, 2.901, 6.884], [0.189, 8.658, 14.884], [9.223, 9.119, 6.029], [2.683, 10.059, 7.812], [0.941, 3.118, 8.498], [0.036, 9.772, 9.521], [7.634, 8.688, 9.581], [2.395, 0.167, 6.325], [2.53, 3.503, 13.52], [9.328, 9.378, 15.479], [8.362, 2.306, 7.017], [0.926, 9.382, 10.844], [4.749, 7.971, 5.608], [0.517, 7.113, 6.146], [4.431, 6.442, 5.993], [8.056, 6.047, 12.565], [0.293, 8.938, 8.145], [10.286, 2.784, 11.008], [5.069, 9.499, 6.066], [2.118, 7.106, 21.209], [6.239, 2.29, 21.289], [8.983, 3.73, 19.814], [3.682, 9.089, 23.693], [4.8, 7.34, 23.982], [6.165, 0.337, 25.455], [2.23, 4.592, 17.714], [3.681, 5.594, 23.694], [4.797, 0.339, 23.98], [0.024, 7.27, 17.48], [2.119, 3.963, 21.344], [7.463, 9.083, 25.083], [3.682, 2.091, 23.692], [10.105, 7.42, 21.846], [8.933, 5.586, 23.694], [6.209, 2.083, 23.496], [8.607, 0.333, 25.505], [8.436, 9.316, 17.887], [1.464, 8.874, 17.882], [2.214, 9.087, 25.087], [0.987, 5.554, 21.403], [3.358, 3.841, 25.506], [7.989, 1.783, 20.28], [8.052, 6.76, 18.229], [8.607, 3.832, 25.504], [4.797, 3.842, 23.98], [8.612, 7.335, 25.511], [7.46, 2.082, 25.081], [7.489, 0.172, 19.065], [0.327, 8.629, 19.625], [3.696, 1.29, 14.346], [2.212, 2.089, 25.082], [9.286, 2.818, 16.173], [0.916, 3.84, 25.456], [8.934, 9.083, 23.693], [1.16, 8.886, 21.438], [5.152, 4.214, 17.775], [10.051, 7.335, 23.985], [10.047, 3.834, 23.981], [0.963, 9.078, 23.503], [7.462, 5.584, 25.083], [0.331, 0.338, 21.777], [6.39, 8.835, 21.416], [3.364, 7.342, 25.513], [1.069, 2.251, 21.326], [7.233, 4.177, 20.744], [2.669, 1.559, 19.971], [5.355, 0.362, 21.738], [6.21, 9.081, 23.499], [6.17, 7.335, 25.456], [1.682, 2.043, 18.087], [8.335, 3.848, 17.811], [6.166, 3.838, 25.454], [2.212, 5.59, 25.086], [3.022, 9.686, 21.078], [0.959, 2.083, 23.498], [5.015, 3.792, 21.876], [9.082, 7.516, 19.895], [6.21, 5.585, 23.498], [1.026, 0.248, 18.131], [0.96, 5.583, 23.5], [10.052, 3.672, 21.799], [1.388, 9.035, 15.871], [3.358, 0.341, 25.505], [8.932, 2.082, 23.69], [3.496, 9.58, 18.325], [0.92, 7.334, 25.461], [0.916, 0.339, 25.456], [8.165, 9.405, 20.55], [5.865, 5.613, 21.345], [5.039, 7.41, 21.923], [10.048, 0.334, 23.981], [5.209, 6.758, 17.162], [8.48, 1.354, 14.961], [7.794, 6.244, 15.635], [6.285, 0.581, 14.525], [3.383, 1.834, 17.162], [1.698, 1.915, 14.541], [8.578, 7.588, 16.631], [1.196, 5.824, 16.626], [10.448, 2.569, 13.771], [4.005, 5.709, 18.125], [2.233, 5.712, 15.052], [3.462, 2.06, 12.283], [5.203, 2.186, 17.399], [3.991, 0.104, 19.867], [7.358, 7.016, 20.964], [6.877, 4.771, 16.669], [0.691, 2.205, 16.311], [9.95, 5.578, 19.935], [7.764, 10.499, 16.081], [6.197, 2.979, 15.823], [4.576, 8.05, 11.943], [0.215, 2.685, 19.467], [6.862, 2.496, 13.963], [5.073, 8.822, 16.855], [6.132, 0.22, 17.272], [2.601, 7.074, 17.654], [0.554, 5.324, 13.101], [8.151, 3.925, 14.814], [0.507, 8.937, 13.355], [9.276, 5.529, 13.968], [4.423, 9.312, 15.088], [5.448, 1.635, 19.49], [10.34, 4.678, 16.177], [4.494, 5.859, 19.86], [10.149, 7.117, 15.067], [8.44, 1.271, 17.429]]}, "structure_after_r2SCAN": {"cell_angstrom": [10.5, 10.5, 31.0], "elements": "Si O O Si O O Si O O O O O O O O O O O Si Si O Si O O O O Si Si O O Si O O Si Si O Si O Si Si O O O O Si Si O O O O O O O Si Si O O O Si Si Si O O Si O O O Si O O O Si O Hf Hf O Hf O O O Hf O O Hf O O O O O O Hf Hf Hf O O O O Hf O Hf Hf O O Hf Hf O O Hf O Hf Hf O Hf O Hf O Hf O O O O O Hf O O Hf O O O Hf O O O O O O O O O O O Hf O Hf O O O O O Sc Nb Nb O Nb O Sc Sc Nb O Sc O O Nb O O O Nb Sc O O O O O Sc O O O O O O", "tags": "110110010111001001101111011001000100010100000111100100100011011010001010111222122112212221121211222211121221122221121111221122121121211221221112111111111111111111111111111111111111", "positions_angstrom": [[5.03, 9.391, 11.2], [3.493, 6.66, 10.035], [6.627, 9.704, 5.631], [9.691, 2.087, 12.309], [6.915, 8.531, 15.744], [6.718, 4.893, 7.824], [4.509, 2.993, 8.538], [5.868, 2.947, 9.42], [7.6, 8.615, 7.922], [9.846, 0.47, 12.158], [5.628, 5.724, 11.377], [6.445, 9.492, 10.42], [5.556, 5.339, 5.487], [1.045, 4.351, 6.148], [3.936, 9.82, 10.104], [8.348, 3.036, 8.488], [1.243, 9.675, 5.762], [7.699, 4.651, 10.346], [2.073, 5.035, 13.35], [0.204, 8.68, 6.538], [3.221, 5.821, 12.513], [4.666, 0.01, 14.077], [1.838, 0.587, 12.817], [5.391, 2.747, 12.772], [4.457, 6.346, 7.607], [8.087, 2.381, 12.371], [4.227, 6.51, 11.47], [7.862, 9.688, 6.707], [9.864, 2.401, 6.451], [2.274, 2.194, 10.667], [4.021, 10.445, 8.647], [7.293, 3.114, 6.039], [2.915, 6.08, 5.514], [0.865, 2.25, 9.871], [3.371, 5.82, 8.67], [4.822, 3.277, 6.958], [7.117, 3.914, 9.068], [8.997, 9.446, 9.944], [1.555, 5.878, 6.404], [7.234, 5.966, 11.15], [3.652, 4.265, 9.087], [3.831, 10.454, 5.527], [1.917, 5.953, 7.985], [3.85, 1.557, 8.737], [6.113, 4.17, 6.486], [0.71, 10.096, 12.203], [7.503, 7.201, 10.137], [5.68, 9.325, 19.372], [4.759, -0.018, 12.401], [1.891, 1.73, 6.38], [5.171, 9.845, 7.666], [0.278, 0.843, 9.267], [8.015, 0.734, 7.196], [0.844, 2.901, 6.884], [0.147, 8.539, 14.716], [9.223, 9.119, 6.029], [2.683, 10.059, 7.812], [0.941, 3.118, 8.498], [0.022, 9.772, 9.496], [7.626, 8.692, 9.57], [2.395, 0.167, 6.325], [2.519, 3.447, 13.401], [9.298, 9.265, 15.325], [8.362, 2.306, 7.017], [0.987, 9.404, 10.763], [4.749, 7.971, 5.608], [0.517, 7.113, 6.146], [4.431, 6.442, 5.993], [8.053, 6.091, 12.505], [0.293, 8.938, 8.145], [10.288, 2.794, 10.977], [5.069, 9.499, 6.066], [1.994, 6.948, 20.966], [6.132, 2.143, 21.034], [8.88, 3.578, 19.581], [3.566, 8.924, 23.443], [4.684, 7.176, 23.732], [6.048, 0.173, 25.204], [2.144, 4.442, 17.53], [3.565, 5.429, 23.444], [4.681, 0.174, 23.729], [-0.056, 7.127, 17.304], [1.989, 3.802, 21.111], [7.347, 8.918, 24.833], [3.566, 1.926, 23.442], [9.982, 7.255, 21.598], [8.816, 5.422, 23.444], [6.093, 1.918, 23.246], [8.491, 0.168, 25.255], [8.349, 9.12, 17.706], [1.419, 8.732, 17.698], [2.098, 8.923, 24.837], [0.871, 5.398, 21.154], [3.242, 3.676, 25.256], [7.894, 1.626, 20.069], [7.956, 6.57, 17.967], [8.491, 3.667, 25.254], [4.681, 3.677, 23.73], [8.496, 7.17, 25.261], [7.344, 1.918, 24.83], [7.43, 0.006, 18.85], [0.214, 8.501, 19.395], [3.697, 1.265, 14.296], [2.096, 1.925, 24.832], [9.233, 2.687, 15.945], [0.8, 3.675, 25.206], [8.818, 8.918, 23.443], [1.038, 8.73, 21.196], [5.085, 4.055, 17.558], [9.935, 7.17, 23.735], [9.931, 3.67, 23.73], [0.847, 8.913, 23.253], [7.346, 5.419, 24.833], [0.199, 0.177, 21.55], [6.301, 8.654, 21.174], [3.248, 7.177, 25.263], [0.952, 2.087, 21.097], [7.109, 4.01, 20.476], [2.571, 1.4, 19.803], [5.207, 0.201, 21.493], [6.094, 8.916, 23.249], [6.054, 7.17, 25.206], [1.607, 1.896, 17.922], [8.277, 3.695, 17.593], [6.05, 3.673, 25.204], [2.096, 5.425, 24.836], [2.898, 9.498, 20.816], [0.843, 1.918, 23.248], [4.909, 3.635, 21.632], [8.98, 7.362, 19.625], [6.094, 5.42, 23.248], [0.967, 0.099, 17.93], [0.844, 5.419, 23.25], [9.927, 3.521, 21.568], [1.353, 8.867, 15.706], [3.242, 0.176, 25.254], [8.815, 1.917, 23.44], [3.452, 9.441, 18.093], [0.804, 7.169, 25.211], [0.8, 0.175, 25.205], [8.074, 9.24, 20.348], [5.766, 5.451, 21.096], [4.942, 7.245, 21.679], [9.932, 0.169, 23.731], [5.138, 6.597, 16.928], [8.447, 1.214, 14.735], [7.717, 6.113, 15.406], [6.236, 0.464, 14.398], [3.304, 1.703, 16.988], [1.702, 1.892, 14.457], [8.503, 7.445, 16.392], [1.116, 5.705, 16.46], [10.388, 2.56, 13.713], [3.925, 5.542, 17.89], [2.195, 5.627, 14.922], [3.462, 1.979, 12.191], [5.134, 2.036, 17.177], [3.906, -0.051, 19.661], [7.251, 6.847, 20.684], [6.814, 4.666, 16.493], [0.623, 2.083, 16.169], [9.851, 5.422, 19.678], [7.713, 10.373, 15.865], [6.183, 2.848, 15.648], [4.65, 8.013, 11.919], [0.102, 2.519, 19.246], [6.824, 2.393, 13.794], [5.036, 8.67, 16.671], [6.086, 0.064, 17.079], [2.537, 6.929, 17.483], [0.563, 5.262, 12.922], [8.091, 3.814, 14.614], [0.476, 8.844, 13.2], [9.286, 5.386, 13.798], [4.331, 9.229, 14.957], [5.344, 1.492, 19.261], [10.279, 4.561, 15.95], [4.413, 5.704, 19.619], [10.095, 7.006, 14.891], [8.388, 1.106, 17.218]]}, "run_times": ["melt and quench of 2 cells with the learned potential PET-MAD, 64 runs (180 atoms): 2,268 to 5,567 s each on 4 vCPUs (AMD EPYC, Intel Xeon).", "r²SCAN relaxation, 128 runs (180 atoms): 93 to 1,139 s each on 16 vCPUs (AMD EPYC, Intel Xeon).", "HSE06 single point, 4 runs (180 atoms): 490 to 1,133 s each on 16 vCPUs (AMD EPYC, Intel Xeon)."]}